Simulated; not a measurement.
{"material": "Nb(110) on Sn-ended Ti₂SnC(0001) (211 MAX structure)", "family": "metal films on conducting carbides and nitrides", "design": {"metal": "Nb(110)", "substrate": "Ti2SnC(0001):Sn"}, "interface": "Nb(110) on Sn-ended Ti₂SnC(0001) (211 MAX structure)", "metal_structure": "bcc", "model": "A clean film on a clean face, at 0 K. It is strained to a common cell with at least six of its atoms to a layer, and never to a smaller one or a multiple of that, even where the two lattices match, so it usually meets the face at many different sites. The work of adhesion is the work to part them, or twice the metal's surface energy if that is less. The contact angle follows from it by the Young–Dupré equation.", "method": "r²SCAN+rVV10 with PAW at 450 eV, in the DFT code. The learned potential PET-MAD searched for the face's reconstruction and the film's placing, and DFT relaxed the lowest that it found, with the ceramic's lower half held and the film's outer layers rigid. There is no dipole correction. Each material's crystal and surface energy, and an insulator's band edges, were calculated once beforehand, and aren't among this design's timed runs.", "check_against_measurements": {"summary": "The work of adhesion was compared with published wetting, mostly read at second hand (Samsonov 1980, Xiao 1996, Nicholas 1998, Frage 2002, and others). Nearly all is of liquid drops, whose works were divided by 0.78, the median ratio of the liquids' measured tensions to the calculated surface energies. Only six pairs on these crystals were scored, too few for a verdict. Changes between Ag, Cu, Co and Ni on TiN were 0.89 J/m² off, against 1.68 for predicting none. The one change of substrate was 2.7 J/m² off, against a single doubtful angle for Co on ZrN, so the least change is supported only for a change of metal. On TiN and TiC, Ag, Cu, Co and Sn came out 0.5 to 1.2 J/m² too high. Pairs that reacted in the laboratory or were disputed were left out, though some are allowed here, such as Co on TiC. The angle was not scored, and the height is unchecked. Those six are all on the rock salt structure. Two that were found later, Cu on Mo₂C and Ag on Ti₂SnC, were missed by 0.1 and 0.2 J/m². The second was calculated to wet fully, so its value is just twice silver's surface energy. The other structures are unchecked, as are films of Sb, Bi and compounds.", "properties": {"work of adhesion": {"bar": "missed, with an error in a change of 1.30 J/m² where at most 0.45 was allowed, on 4 independent changes where 8 were needed", "least_change_taken_as_resolved": "1.5 J/m²"}}}, "warnings": ["This face's ending names its highest atoms, or an ionic crystal's highest cation, which needn't make up its whole outer plane."], "work_of_adhesion_J_per_m2": 3.65, "work_to_part_J_per_m2": 3.65, "work_to_part_before_sides_relax_J_per_m2": 3.86, "work_to_part_by_PET_MAD_J_per_m2": 3.08, "given_back_as_sides_relax_J_per_m2": {"film": 0.1, "ceramic": 0.12}, "contact_angle_degrees": 62, "metal_surface_energy_J_per_m2": 2.48, "ceramic_surface_energy_mean_of_both_faces_J_per_m2": 2.21, "first_layer_above_highest_ceramic_atom_angstrom": 2.38, "first_layer_to_nearest_ceramic_atom": {"Nb–Ti": {"least_angstrom": 4.73, "mean_angstrom": 4.86, "film_atoms": 10, "film_atoms_near_the_least": 10, "near_means_within_angstrom": 0.35}, "Nb–C": {"least_angstrom": 5.94, "mean_angstrom": 6.0, "film_atoms": 10, "film_atoms_near_the_least": 10, "near_means_within_angstrom": 0.35}, "Nb–Sn": {"least_angstrom": 2.86, "mean_angstrom": 2.9, "film_atoms": 10, "film_atoms_near_the_least": 10, "near_means_within_angstrom": 0.35}}, "in_the_top_angstrom_of_a_cell_of_the_bare_face": "1 Sn", "area_angstrom2": 77.6, "film_principal_strains": [0.0158, -0.0047], "angle_as_laid_between_film_shortest_in_plane_bond_and_face_shortest_repeat_degrees": 0.0, "k_mesh": [5, 2, 1], "crystals": ["Ti₂SnC is indexed in P63/mmc, with a = 3.156 Å, c = 13.692 Å, as DFT relaxed it. It started from the Materials Project's entry mp-3871, which PET-MAD relaxed first."], "structure_relaxed_by_PET_MAD": {"cell_angstrom": [[0.0, 5.467, 0.0], [-14.203, -2.733, 0.0], [0.0, 0.0, 31.95]], "elements": ["Ti", "Ti", "Ti", "Ti", "Ti", "Ti", "Ti", "Ti", "Ti", "C", "C", "C", "C", "C", "C", "C", "C", "C", "Ti", "Ti", "Ti", "Ti", "Ti", "Ti", "Ti", "Ti", "Ti", "Sn", "Sn", "Sn", "Sn", "Sn", "Sn", "Sn", "Sn", "Sn", "Ti", "Ti", "Ti", "Ti", "Ti", "Ti", "Ti", "Ti", "Ti", "C", "C", "C", "C", "C", "C", "C", "C", "C", "Ti", "Ti", "Ti", "Ti", "Ti", "Ti", "Ti", "Ti", "Ti", "Sn", "Sn", "Sn", "Sn", "Sn", "Sn", "Sn", "Sn", "Sn", "Nb", "Nb", "Nb", "Nb", "Nb", "Nb", "Nb", "Nb", "Nb", "Nb", "Nb", "Nb", "Nb", "Nb", "Nb", "Nb", "Nb", "Nb", "Nb", "Nb", "Nb", "Nb", "Nb", "Nb", "Nb", "Nb", "Nb", "Nb", "Nb", "Nb", "Nb", "Nb", "Nb", "Nb", "Nb", "Nb", "Nb", "Nb", "Nb", "Nb"], "positions_angstrom": [[-12.624, 1.822, 5.5], [-9.468, 1.822, 5.5], [-11.046, -0.911, 5.5], [-6.312, 1.822, 5.5], [-7.89, -0.911, 5.5], [-3.156, 1.822, 5.5], [-4.734, -0.911, 5.5], [-14.202, -0.911, 5.5], [-1.578, 4.556, 5.5], [-12.624, 0.0, 6.545], [-9.468, 0.0, 6.545], [-11.046, 2.733, 6.545], [-6.312, 0.0, 6.545], [-7.89, 2.733, 6.545], [-3.156, 0.0, 6.545], [-4.734, 2.733, 6.545], [-14.202, -2.733, 6.545], [-1.578, 2.733, 6.545], [-11.046, 0.912, 7.696], [-7.89, 0.912, 7.696], [-9.468, -1.822, 7.696], [-4.734, 0.912, 7.696], [-6.312, 3.645, 7.696], [-1.578, 0.912, 7.696], [-3.156, 3.645, 7.696], [-12.624, -1.822, 7.696], [-14.202, 0.912, 7.696], [-12.624, 1.822, 10.012], [-9.468, 1.822, 10.012], [-11.046, -0.911, 10.012], [-6.312, 1.822, 10.012], [-7.89, -0.911, 10.012], [-3.156, 1.822, 10.012], [-4.734, -0.911, 10.012], [0.0, 1.822, 10.012], [-1.578, 4.556, 10.012], [-11.06, 0.925, 12.35], [-7.894, 0.89, 12.324], [-9.48, -1.828, 12.333], [-4.725, 0.895, 12.338], [-6.308, 3.62, 12.326], [-1.572, 0.924, 12.367], [-3.147, 3.642, 12.354], [-12.634, -1.799, 12.366], [-0.001, 3.668, 12.372], [-12.628, 0.031, 13.495], [-9.471, -0.01, 13.448], [-11.048, 2.749, 13.476], [-6.312, -0.03, 13.437], [-7.892, 2.706, 13.433], [-3.156, -0.006, 13.475], [-4.735, 2.71, 13.455], [-0.001, 0.028, 13.503], [-1.578, 2.747, 13.493], [-12.621, 1.864, 14.606], [-9.46, 1.803, 14.556], [-11.043, -0.889, 14.577], [-6.323, 1.776, 14.557], [-7.888, -0.953, 14.547], [-3.168, 1.818, 14.589], [-4.748, -0.941, 14.57], [-0.0, 1.863, 14.616], [-1.585, 4.577, 14.607], [-10.967, 1.062, 16.973], [-7.849, 0.794, 16.899], [-9.403, -1.809, 16.888], [-4.745, 0.8, 16.915], [-6.299, 3.489, 16.904], [-1.592, 0.96, 16.984], [-3.181, 3.609, 16.941], [-12.565, -1.631, 17.023], [-14.178, 1.048, 17.024], [-10.682, 3.225, 19.418], [-9.255, 6.336, 19.429], [-13.492, 2.603, 19.458], [-12.1, 5.636, 19.45], [-16.265, 2.082, 19.363], [-14.873, 5.054, 19.415], [-19.116, 1.699, 19.312], [-17.682, 4.617, 19.325], [-22.028, 1.236, 19.352], [-20.571, 4.233, 19.322], [-9.916, 4.772, 21.768], [-8.487, 2.346, 21.748], [-12.773, 4.179, 21.791], [-11.344, 1.738, 21.788], [-15.627, 3.631, 21.766], [-14.204, 1.163, 21.787], [-18.45, 3.139, 21.723], [-17.04, 0.647, 21.74], [-21.272, 2.631, 21.729], [-19.86, 0.161, 21.718], [-10.635, 3.258, 24.12], [-9.215, 6.264, 24.12], [-13.476, 2.711, 24.12], [-12.056, 5.718, 24.12], [-16.316, 2.165, 24.12], [-14.896, 5.171, 24.12], [-19.157, 1.618, 24.12], [-17.736, 4.624, 24.12], [-21.997, 1.071, 24.12], [-20.577, 4.078, 24.12], [-9.925, 4.761, 26.45], [-8.505, 2.301, 26.45], [-12.766, 4.215, 26.45], [-11.345, 1.755, 26.45], [-15.606, 3.668, 26.45], [-14.186, 1.208, 26.45], [-18.447, 3.121, 26.45], [-17.026, 0.661, 26.45], [-21.287, 2.575, 26.45], [-19.867, 0.115, 26.45]]}, "structure_relaxed_by_DFT": {"cell_angstrom": [[0.0, 5.467, 0.0], [-14.203, -2.733, 0.0], [0.0, 0.0, 31.95]], "elements": ["Ti", "Ti", "Ti", "Ti", "Ti", "Ti", "Ti", "Ti", "Ti", "C", "C", "C", "C", "C", "C", "C", "C", "C", "Ti", "Ti", "Ti", "Ti", "Ti", "Ti", "Ti", "Ti", "Ti", "Sn", "Sn", "Sn", "Sn", "Sn", "Sn", "Sn", "Sn", "Sn", "Ti", "Ti", "Ti", "Ti", "Ti", "Ti", "Ti", "Ti", "Ti", "C", "C", "C", "C", "C", "C", "C", "C", "C", "Ti", "Ti", "Ti", "Ti", "Ti", "Ti", "Ti", "Ti", "Ti", "Sn", "Sn", "Sn", "Sn", "Sn", "Sn", "Sn", "Sn", "Sn", "Nb", "Nb", "Nb", "Nb", "Nb", "Nb", "Nb", "Nb", "Nb", "Nb", "Nb", "Nb", "Nb", "Nb", "Nb", "Nb", "Nb", "Nb", "Nb", "Nb", "Nb", "Nb", "Nb", "Nb", "Nb", "Nb", "Nb", "Nb", "Nb", "Nb", "Nb", "Nb", "Nb", "Nb", "Nb", "Nb", "Nb", "Nb", "Nb", "Nb"], "positions_angstrom": [[-12.624, 1.822, 5.5], [-9.468, 1.822, 5.5], [-11.046, -0.911, 5.5], [-6.312, 1.822, 5.5], [-7.89, -0.911, 5.5], [-3.156, 1.822, 5.5], [-4.734, -0.911, 5.5], [-14.202, -0.911, 5.5], [-1.578, 4.556, 5.5], [-12.624, 0.0, 6.545], [-9.468, 0.0, 6.545], [-11.046, 2.733, 6.545], [-6.312, 0.0, 6.545], [-7.89, 2.733, 6.545], [-3.156, 0.0, 6.545], [-4.734, 2.733, 6.545], [-14.202, -2.733, 6.545], [-1.578, 2.733, 6.545], [-11.046, 0.912, 7.696], [-7.89, 0.912, 7.696], [-9.468, -1.822, 7.696], [-4.734, 0.912, 7.696], [-6.312, 3.645, 7.696], [-1.578, 0.912, 7.696], [-3.156, 3.645, 7.696], [-12.624, -1.822, 7.696], [-14.202, 0.912, 7.696], [-12.624, 1.822, 10.012], [-9.468, 1.822, 10.012], [-11.046, -0.911, 10.012], [-6.312, 1.822, 10.012], [-7.89, -0.911, 10.012], [-3.156, 1.822, 10.012], [-4.734, -0.911, 10.012], [0.0, 1.822, 10.012], [-1.578, 4.556, 10.012], [-11.057, 0.924, 12.338], [-7.89, 0.893, 12.321], [-9.474, -1.826, 12.327], [-4.728, 0.896, 12.333], [-6.308, 3.623, 12.324], [-1.575, 0.922, 12.352], [-3.15, 3.642, 12.343], [-12.633, -1.8, 12.35], [-0.002, 3.665, 12.355], [-12.628, 0.029, 13.478], [-9.467, -0.006, 13.439], [-11.047, 2.749, 13.461], [-6.311, -0.028, 13.433], [-7.888, 2.71, 13.429], [-3.16, -0.006, 13.462], [-4.736, 2.712, 13.446], [-0.004, 0.027, 13.483], [-1.582, 2.746, 13.476], [-12.625, 1.863, 14.579], [-9.46, 1.81, 14.54], [-11.041, -0.891, 14.556], [-6.32, 1.782, 14.543], [-7.889, -0.946, 14.536], [-3.168, 1.815, 14.57], [-4.746, -0.94, 14.556], [-0.004, 1.859, 14.59], [-1.586, 4.572, 14.584], [-10.972, 1.073, 16.913], [-7.835, 0.818, 16.86], [-9.399, -1.788, 16.862], [-4.72, 0.8, 16.889], [-6.282, 3.504, 16.875], [-1.562, 0.951, 16.934], [-3.149, 3.601, 16.909], [-12.556, -1.63, 16.959], [-14.16, 1.042, 16.959], [-10.688, 3.258, 19.386], [-9.256, 6.355, 19.365], [-13.481, 2.608, 19.382], [-12.095, 5.656, 19.389], [-16.246, 2.081, 19.317], [-14.86, 5.056, 19.352], [-19.094, 1.693, 19.281], [-17.656, 4.612, 19.291], [-22.01, 1.231, 19.324], [-20.552, 4.225, 19.29], [-9.928, 4.79, 21.67], [-8.491, 2.346, 21.649], [-12.787, 4.194, 21.704], [-11.364, 1.762, 21.696], [-15.611, 3.626, 21.678], [-14.203, 1.166, 21.698], [-18.428, 3.131, 21.637], [-17.019, 0.64, 21.654], [-21.262, 2.625, 21.638], [-19.842, 0.151, 21.632], [-10.639, 3.259, 23.97], [-9.218, 6.266, 23.97], [-13.479, 2.712, 23.97], [-12.059, 5.719, 23.97], [-16.32, 2.166, 23.97], [-14.9, 5.172, 23.97], [-19.16, 1.619, 23.97], [-17.74, 4.626, 23.97], [-22.001, 1.072, 23.97], [-20.58, 4.079, 23.97], [-9.929, 4.762, 26.3], [-8.508, 2.302, 26.3], [-12.769, 4.216, 26.3], [-11.349, 1.756, 26.3], [-15.61, 3.669, 26.3], [-14.189, 1.209, 26.3], [-18.45, 3.122, 26.3], [-17.03, 0.662, 26.3], [-21.291, 2.576, 26.3], [-19.87, 0.116, 26.3]]}, "run_times": ["search of a film's placings with PET-MAD (112 atoms): 44 s on 16 vCPUs (AMD EPYC).", "r²SCAN+rVV10 relaxation of a slab, 5 runs (40 to 112 atoms): 32 to 229 s each on 16 vCPUs (AMD EPYC)."]}